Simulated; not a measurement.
{"formula": "PdVS2", "space_group": "Ibam", "property": "relaxed structure and formation energy", "method": {"name": "r²SCAN+rVV10", "program": "dft", "known_error": "On layered crystals in our tests, it missed measured formation enthalpies by 0.08 eV per atom and volumes by 1.9% on average. Its competing phases and elements may have used any of our builds. Put on one zero, their energies agreed within 0.13 meV per atom in nine of ten, but about one magnetic run in fifty ended in another state."}, "notes": ["The hull is built from a list of measured and predicted phases of these elements, in the same method. Most of those were relaxed by a learned potential and then loosely by DFT, which in a few left the potential's cell as it was.", "In our tests the cohesive energies of 22 transition metals missed by 0.4 eV per atom on average, and a compound carries its elements' errors in proportion.", "r²SCAN+rVV10 can give a metal moments that are too large, or that the real one lacks, and can choose the wrong order."], "caution": "Some of these results are doubtful; see the notes after them.", "values": {"formation_energy_eV_per_atom": -0.78, "energy_above_hull_meV_per_atom": 156, "cohesive_energy_eV_per_atom": 4.66, "band_gap_eV": 0.0, "states_at_fermi_level_per_eV_per_atom": 0.016, "unenhanced_sommerfeld_coefficient_mJ_per_K2_per_mol_of_atoms": 0.04, "density_g_per_cm3": 4.78, "volume_Å3_per_atom": 19.23, "magnetic_order": "antiferromagnetic", "kind_of_order_is_decided_in_this_method": true, "net_moment_μB_per_formula_unit": 0.0, "dimensions_of_bonding": 2, "is_polar": false, "nearest_neighbours_Å": {"V–S": 2.24, "Pd–S": 2.48}, "neighbours": {"Pd": "4 S at 2.48 Å, 2 V at 2.80 Å and 2 Pd at 2.83 Å [PdS₄ tetrahedron, angles 100 to 119°]", "V": "4 S at 2.24 Å, 2 Pd at 2.80 Å and 2 V at 2.83 Å [VS₄ tetrahedron, angles 102 to 115°]", "S": "2 V at 2.24 Å (78° apart) and 2 Pd at 2.48 Å"}, "lowest_mixture_of_other_formulas": [{"formula": "V3S4", "space_group": "C2/m", "share_of_atoms": 0.583, "formation_energy_eV_per_atom": -1.323, "structure_is_from": "the Materials Project"}, {"formula": "Pd16S7", "space_group": "I-43m", "share_of_atoms": 0.213, "formation_energy_eV_per_atom": -0.321, "structure_is_from": "the Materials Project"}, {"formula": "PdS", "space_group": "P4_2/m", "share_of_atoms": 0.204, "formation_energy_eV_per_atom": -0.469, "structure_is_from": "the Materials Project"}], "energy_above_that_mixture_meV_per_atom": 156}, "structure": {"cell": {"a": 5.598, "b": 9.726, "c": 5.651}, "sites": [["Pd", "4a", 0, 0, 0.25], ["V", "4b", 0.5, 0, 0.25], ["S", "8j", 0.2143, 0.3706, 0]], "relaxed_in": "r²SCAN+rVV10", "before_relaxation": {"source": "a calculated one from the Alexandria database", "space_group": "Ibam", "cell": {"a": 5.611, "b": 10.923, "c": 5.676}, "sites": [["Pd", "4a", 0, 0, 0.25], ["V", "4b", 0.5, 0, 0.25], ["S", "8j", 0.2135, 0.3831, 0]]}}, "notes_on_the_results": {"notes": ["DFT reaches this structure both by itself and after a learned potential has taken the relaxation's first steps. No distortion of lower symmetry was looked for, except any that an order of spins or orbitals brings, so the crystal may be unstable against one.", "The states at the Fermi level are averaged over about 0.1 eV. The mesh of k-points doesn't resolve so few, so they and the Sommerfeld coefficient are only rough.", "Through its 4 S, Pd shares edges with 2 Pd and 2 V, and corners with 4 V. Through its 4 S, V shares edges with 2 Pd and 2 V, and corners with 4 Pd.", "The strongest bonds, judged by their lengths, form layers, and the shortest contact between those is S–S at 3.65 Å.", "The formation energy is relative to fcc Pd (ferromagnetic in r²SCAN+rVV10, unlike the real metal; the moments lower that metal by about 10 meV per Pd atom), bcc V and orthorhombic S₈.", "Another structure of this formula, one from OQMD in space group P6_3/mmc, lies 68 meV per atom below the crystal. That structure has a formation energy of −0.848 eV per atom and 15.7 Å³ per atom, and is listed with 8 atoms in its primitive cell. On its own mesh of k-points, that structure's gap is zero in r²SCAN+rVV10.", "Any gap is under 0.05 eV, as the valence and conduction bands touch or nearly do. They are at most 0.01 eV apart.", "Its bands, in r²SCAN+rVV10, touch or overlap only slightly, and that functional can close a real gap."]}, "run_times": {"relaxation_and_ground_state": ["The learned potential PET-OMat, first guess at the structure, which DFT may not use (8 atoms): 12 s on 4 vCPUs (AMD EPYC).", "r²SCAN+rVV10 single point, 12 runs (8 atoms): from 10 s (200 k-points, light settings) to 29 s (256 k-points, spin-polarised) on 4 vCPUs (Intel Xeon), summing to 3.5 min.", "r²SCAN+rVV10 single point, 12 runs (spin-polarised, light settings): from 4 s (16 atoms, 100 k-points) to 22 s (16 atoms, 120 k-points) on 16 vCPUs, summing to 2.5 min.", "r²SCAN+rVV10 relaxation, 8 runs (spin-polarised): from 3 s (8 atoms, 72 k-points, 2 steps) to 37 s (8 atoms, 600 k-points, 6 steps) on 16 vCPUs, summing to 2.2 min.", "r²SCAN+rVV10 single point with band energies, 4 runs (16 atoms, 294 k-points, spin-polarised): from 9 s (bands at 13 k-points) to 36 s (bands at 108 k-points) on 16 vCPUs, summing to 88 s.", "Together these used 1.9 vCPU-hours."]}}